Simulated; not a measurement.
{"formula": "C18H18N4O6", "space_group": "P1", "property": "spin–orbit splittings at the band edges", "method": {"name": "r²SCAN with spin–orbit coupling", "program": "dft", "known_error": "In our tests on 11 semiconductors with no atom heavier than tellurium, r²SCAN's split-off energies were typically 5% under the measured ones (in Carrier and Wei, arXiv:cond-mat/0403409), while its gaps are usually too narrow, and its spin splittings have had only one test against measurement (Sakano et al., arXiv:1205.3005)."}, "notes": ["The bands, and so the gap, were made self-consistent with spin–orbit coupling, with no atom moved.", "Coordinates of k are in the reciprocal axes of the conventional cell."], "caution": "The crystal's structure or ground state is in some doubt; see the notes after the results.", "values": {"r²SCAN_gap_without_the_coupling_eV": 1.74, "r²SCAN_gap_with_the_coupling_eV": 1.74, "valence_top_at": "near k = (−0.5, 0.5, 0.17)", "conduction_bottom_at": "near k = (−0.5, 0.5, 0.17)", "valence_spin_splitting_meV": 0, "valence_spin_splitting_coefficient_α_eV_Å": "under 0.05", "conduction_spin_splitting_meV": 0, "conduction_spin_splitting_coefficient_α_eV_Å": "under 0.05"}, "structure": {"cell": {"a": 4.641, "b": 5.562, "c": 16.403, "alpha": 89.93, "beta": 91.28, "gamma": 98.35}, "sites": [["C", "1a", 0, 0, 0], ["C", "1a", 0.0161, 0.9267, 0.6021], ["C", "1a", 0.0297, 0.8234, 0.303], ["C", "1a", 0.0783, 0.7577, 0.0324], ["C", "1a", 0.1709, 0.5191, 0.4282], ["C", "1a", 0.1843, 0.962, 0.7652], ["C", "1a", 0.2054, 0.7776, 0.6332], ["C", "1a", 0.198, 0.6193, 0.9632], ["C", "1a", 0.2541, 0.9025, 0.3587], ["C", "1a", 0.2901, 0.7963, 0.7151], ["C", "1a", 0.3265, 0.7515, 0.4211], ["C", "1a", 0.3422, 0.613, 0.1459], ["C", "1a", 0.6299, 0.4917, 0.2527], ["C", "1a", 0.8743, 0.5909, 0.3098], ["C", "1a", 0.8947, 0.2829, 0.7953], ["C", "1a", 0.9099, 0.0918, 0.653], ["C", "1a", 0.9458, 0.4405, 0.373], ["C", "1a", 0.9908, 0.1153, 0.7362], ["H", "1a", 0.2026, 0.1207, 0.9867], ["H", "1a", 0.2284, 0.3973, 0.4755], ["H", "1a", 0.2484, 0.9751, 0.8291], ["H", "1a", 0.2888, 0.648, 0.5943], ["H", "1a", 0.373, 0.0839, 0.3531], ["H", "1a", 0.4374, 0.6798, 0.7401], ["H", "1a", 0.4639, 0.9336, 0.0903], ["H", "1a", 0.4291, 0.4415, 0.2861], ["H", "1a", 0.5048, 0.8142, 0.4632], ["H", "1a", 0.6796, 0.3297, 0.2212], ["H", "1a", 0.6695, 0.317, 0.7956], ["H", "1a", 0.779, 0.5201, 0.9162], ["H", "1a", 0.8266, 0.2587, 0.3789], ["H", "1a", 0.8747, 0.964, 0.9431], ["H", "1a", 0.8798, 0.6505, 0.0545], ["H", "1a", 0.9571, 0.2204, 0.0906], ["H", "1a", 0.9517, 0.9188, 0.5382], ["H", "1a", 0.9779, 0.9421, 0.254], ["O", "1a", 0.1911, 0.4127, 0.1483], ["O", "1a", 0.4597, 0.6119, 0.9579], ["O", "1a", 0.5814, 0.6724, 0.1933], ["O", "1a", 0.611, 0.388, 0.6593], ["O", "1a", 0.6656, 0.228, 0.5418], ["O", "1a", 0.8281, 0.1116, 0.0541], ["N", "1a", 0.0874, 0.3758, 0.8481], ["N", "1a", 0.2905, 0.8003, 0.0981], ["N", "1a", 0.7162, 0.2458, 0.6154], ["N", "1a", 0.9967, 0.512, 0.9081]], "relaxed_in": "r²SCAN+rVV10", "starting_structure": "a measured one from the Crystallography Open Database"}, "ground_state": {"method": "r²SCAN+rVV10", "program": "dft", "energy_above_hull_meV_per_atom": 301, "magnetic_order": "none"}, "notes_on_the_results": {"notes": ["Without the coupling, neither edge is a threefold level that lies clear of the other bands, so no split-off energy is given.", "Spins at the valence edge: the band's two branches lie within 1 meV of each other. Near the zone-boundary point k = (0.5, −0.5, 0) they have no splitting that is linear in k, or one with a coefficient under 0.05 eV Å.", "Spins at the conduction edge: the band's two branches lie within 1 meV of each other. Near the zone-boundary point k = (0.5, −0.5, 0) they have no splitting that is linear in k, or one with a coefficient under 0.05 eV Å.", "The remaining notes are on the crystal's structure and ground state.", "In our tests on crystals of molecules, so narrow a gap in r²SCAN+rVV10 was typically 25 to 40% narrower than HSE06's, which may itself be too narrow."]}, "run_times": {"this_property": ["r²SCAN single point, 2 runs (46 atoms): 7 s (24 k-points) and 23 s (96 k-points) on 16 vCPUs (AMD EPYC).", "r²SCAN single point with band energies, 2 runs (46 atoms, 24 k-points): 14 s (bands at 23 k-points) and 23 s (bands at 68 k-points) on 16 vCPUs (AMD EPYC).", "r²SCAN+SOC single point with band energies (46 atoms, 24 k-points, with a search for the band edges over many further k-points): 89 s on 16 vCPUs (AMD EPYC).", "Together these used 42 vCPU-minutes."]}}